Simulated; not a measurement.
{"material": "amorphous Si₀.₈La₀.₂O₁.₉ on monolayer MoTe₂", "family": "amorphous insulators on monolayer channels", "design": {"channel": "MoTe2", "host": "Si", "guest": "La", "share": 0.2, "nitrogen": 0}, "what": "one periodic stack of amorphous Si₀.₈La₀.₂O₁.₉ and monolayer MoTe₂, with two interfaces", "formula": "La10Mo12H8O99Si40Te24", "method": "A stack is periodic, with one perfect trigonal prismatic sheet of 12 formula units between the two faces of a film of the insulator. The film was melted and quenched alone by the learned potential PET-MAD, with every mass set to 25 u, and four hydrogens on each face, which extra anions balance (two H₂O in an oxide). Restraints kept it within 21 Å, the anions apart, and each hydrogen on an anion near its face. That potential, with D3's dispersion, laid the sheet on the film and set the stack's height. Then r²SCAN+rVV10 relaxed its atoms for up to about eight steps at Γ, and r²SCAN at one other k-point lined up the sheet and the film's middle by the potentials at their atoms. The insulator's edges are medians over 6 cells of the glass alone, which PET-MAD quenched and r²SCAN relaxed. They are from PBE0 with 1/ε∞ of exact exchange, in one snapshot of PET-MAD's zero-point and 300 K vibrations. The sheet is cut from the 2H crystal, as r²SCAN+rVV10 relaxes that. Its edges are the free sheet's in HSE06, each moved as spin–orbit coupling moves r²SCAN's. The code is our DFT code, but for the crystal, the spin–orbit shifts and the glass's ε∞, which are VASP's.", "check_against_measurements": {"summary": "This method failed its check, against 20 barriers for holes by photoemission on MoS₂ and WS₂ of one or more layers. A change of insulator was 1.31 eV off (root mean square), where 0.5 was allowed and predicting no change gives 1.28. The values were 1.0 eV off, and the worst, one each of TiO₂ and ZnO, 2.5 eV. Three changes of channel on silica were 0.95 eV off, against 0.57. Six conduction edges by internal photoemission were from 0.4 eV too low to 1.4 eV too high. These figures are from before hydrogen was tethered to the anions in the melt. The channel's gap, which the barrier for electrons subtracts, is unchecked, as are the density, the permittivity and the bonds.", "properties": {}}, "caveats": ["The barriers rest on the dipoles of the film's faces, which the potential and the assumed amount of hydrogen set, and the standard errors leave that out. The potential feels no long-range field, and nothing keeps a film unpolarised. So a stack's barriers are for the film's middle, between faces whose own can differ by 2 eV. An insulator that is grown on a sheet may meet it quite differently, and its screening of the sheet's gap isn't included.", "A stack has a gap if r²SCAN gives it over 0.3 eV at its one k-point. The others are averaged in, and the mean is unsound if they are the majority.", "By our own rule, a cell is partly crystallised if its cations' strongest Bragg peak is over half a perfect crystal's. Glassy ones have 0.15 to 0.4 of it, and some lie between.", "The hybrid's gaps of these glasses can miss those of real films by about 2 eV either way. Silica's is 9.9 eV against a measured 8.9 (Afanas'ev and Stesmans, 2000).", "The quick quench leaves defects in some films, such as molecules of water, or silicon with under four anions."], "against_photoemission": "This very pair wasn't compared. In the check's SiO₂ on multilayer MoTe₂, the insulator's conduction edge over the channel's valence edge is 0.28 eV below one group's measured value. This design may miss by another amount.", "this_stack": {"electron_barrier_ev": 2.496, "hole_barrier_ev": 4.302, "r2scan_gap_at_one_k_point_ev": 1.504}, "mean_of_all_stacks": {"electron_barrier_ev": 2.299, "hole_barrier_ev": 4.497, "percent_with_a_gap": 100.0}, "partly_crystallised": false, "strongest_bragg_peak_of_the_cations": 0.15, "closest_pair_across_without_hydrogen": {"atoms": "Te–O", "angstrom": 2.99}, "hydrogens_on_no_anion": 0, "oxygens_with_two_or_more_hydrogens": 0, "silicons_with_under_four_anions": 0, "quench_ps": 13.8, "structure_from_learned_potential": {"lattice_angstrom": [[12.271, 0.0, 0.0], [-6.135, 10.627, 0.0], [0.0, 0.0, 27.83]], "sites_fractional": [["Mo", 0.177, 0.6778, 0.0473], ["Te", 0.8422, 0.342, 0.9815], ["Te", 0.8441, 0.3443, 0.1106], ["Mo", 0.3457, 0.0144, 0.0472], ["Te", 0.0117, 0.6777, 0.9817], ["Te", 0.0097, 0.6769, 0.1106], ["Mo", 0.1777, 0.1786, 0.0455], ["Te", 0.8433, 0.8442, 0.9826], ["Te", 0.8442, 0.8419, 0.1122], ["Mo", 0.3451, 0.5114, 0.0464], ["Te", 0.006, 0.1731, 0.9826], ["Te", 0.012, 0.1784, 0.1108], ["Mo", 0.5129, 0.844, 0.0483], ["Te", 0.1772, 0.5112, 0.9825], ["Te", 0.1772, 0.5099, 0.1108], ["Mo", 0.5104, 0.3442, 0.0457], ["Te", 0.1787, 0.0114, 0.9816], ["Te", 0.1768, 0.0119, 0.1097], ["Mo", 0.677, 0.6767, 0.0467], ["Te", 0.3444, 0.3454, 0.9808], ["Te", 0.3438, 0.3439, 0.1101], ["Mo", 0.8422, 0.0089, 0.0484], ["Te", 0.511, 0.6781, 0.982], ["Te", 0.5108, 0.6755, 0.112], ["Mo", 0.6764, 0.1767, 0.0469], ["Te", 0.3476, 0.8474, 0.9854], ["Te", 0.3441, 0.8452, 0.1113], ["Mo", 0.8441, 0.5105, 0.0457], ["Te", 0.5109, 0.1778, 0.9814], ["Te", 0.5117, 0.1796, 0.1115], ["Mo", 0.0108, 0.8438, 0.0463], ["Te", 0.677, 0.5108, 0.9811], ["Te", 0.6775, 0.5094, 0.1102], ["Mo", 0.0098, 0.3431, 0.0462], ["Te", 0.6771, 0.0092, 0.9831], ["Te", 0.677, 0.0117, 0.1128], ["La", 0.942, 0.0113, 0.3901], ["O", 0.6036, 0.8225, 0.3549], ["O", 0.2551, 0.6533, 0.4735], ["O", 0.2405, 0.7791, 0.72], ["Si", 0.6557, 0.2718, 0.3982], ["O", 0.3751, 0.607, 0.7555], ["O", 0.2295, 0.7726, 0.3003], ["O", 0.446, 0.1963, 0.7445], ["O", 0.1319, 0.3108, 0.8944], ["O", 0.5822, 0.0681, 0.5993], ["Si", 0.3734, 0.8688, 0.8377], ["La", 0.3586, 0.2422, 0.6795], ["La", 0.9572, 0.1955, 0.8389], ["O", 0.2371, 0.5616, 0.585], ["O", 0.2938, 0.1207, 0.5396], ["Si", 0.7746, 0.8599, 0.767], ["O", 0.6001, 0.1098, 0.7762], ["O", 0.4844, 0.2557, 0.2837], ["O", 0.3532, 0.1948, 0.45], ["La", 0.8752, 0.0165, 0.5311], ["O", 0.4053, 0.839, 0.2336], ["O", 0.7482, 0.065, 0.3521], ["O", 0.4748, 0.1982, 0.6298], ["Si", 0.8593, 0.7915, 0.6236], ["O", 0.0041, 0.515, 0.4507], ["Si", 0.4097, 0.2856, 0.2411], ["O", 0.9016, 0.7008, 0.5973], ["La", 0.2474, 0.5149, 0.8551], ["O", 0.2253, 0.5483, 0.4003], ["O", 0.743, 0.6422, 0.2387], ["Si", 0.6176, 0.8366, 0.4142], ["O", 0.1116, 0.8855, 0.561], ["O", 0.663, 0.3544, 0.3516], ["O", 0.2403, 0.0436, 0.2916], ["O", 0.8594, 0.4878, 0.8282], ["O", 0.6543, 0.2206, 0.6949], ["O", 0.8029, 0.2695, 0.5922], ["O", 0.3425, 0.7482, 0.6432], ["Si", 0.0284, 0.7353, 0.5676], ["Si", 0.4587, 0.0634, 0.6228], ["Si", 0.6706, 0.0894, 0.3956], ["O", 0.1187, 0.3867, 0.4722], ["O", 0.313, 0.3299, 0.262], ["O", 0.9289, 0.8296, 0.6775], ["Si", 0.359, 0.2422, 0.5057], ["O", 0.4843, 0.7182, 0.4332], ["Si", 0.4818, 0.75, 0.7667], ["O", 0.4907, 0.6982, 0.5894], ["O", 0.0709, 0.9828, 0.2242], ["O", 0.0555, 0.8064, 0.7519], ["Si", 0.5135, 0.9581, 0.2637], ["Si", 0.543, 0.3566, 0.3282], ["O", 0.5581, 0.1222, 0.385], ["Si", 0.6891, 0.158, 0.5598], ["Si", 0.2275, 0.0171, 0.5826], ["O", 0.5537, 0.0903, 0.238], ["O", 0.985, 0.1939, 0.5894], ["O", 0.7599, 0.8669, 0.4264], ["O", 0.2643, 0.3006, 0.5061], ["O", 0.7686, 0.2384, 0.411], ["O", 0.4388, 0.9825, 0.6741], ["O", 0.7396, 0.1026, 0.8497], ["O", 0.2534, 0.9294, 0.368], ["O", 0.8272, 0.9318, 0.3106], ["O", 0.026, 0.9033, 0.3407], ["O", 0.2907, 0.2077, 0.8763], ["La", 0.9927, 0.0705, 0.6664], ["O", 0.4309, 0.314, 0.3669], ["La", 0.6813, 0.0372, 0.6898], ["Si", 0.3226, 0.8601, 0.344], ["O", 0.4836, 0.0048, 0.8555], ["O", 0.2682, 0.8754, 0.8042], ["Si", 0.9173, 0.7431, 0.7249], ["O", 0.5089, 0.3423, 0.5176], ["Si", 0.3374, 0.4961, 0.7146], ["O", 0.2027, 0.3267, 0.8007], ["O", 0.1906, 0.0767, 0.6271], ["O", 0.6815, 0.3577, 0.7668], ["Si", 0.1333, 0.278, 0.7497], ["O", 0.0169, 0.424, 0.6266], ["O", 0.6286, 0.4587, 0.8422], ["O", 0.3289, 0.9718, 0.5951], ["Si", 0.0945, 0.5359, 0.5867], ["O", 0.3268, 0.1544, 0.2113], ["Si", 0.1604, 0.7712, 0.768], ["Si", 0.1399, 0.5181, 0.4505], ["O", 0.5222, 0.6226, 0.2457], ["Si", 0.6373, 0.3397, 0.5006], ["O", 0.024, 0.4138, 0.8358], ["O", 0.0917, 0.6649, 0.5977], ["O", 0.9843, 0.1983, 0.7588], ["Si", 0.978, 0.4879, 0.8011], ["O", 0.4808, 0.8359, 0.7219], ["O", 0.6233, 0.2171, 0.5265], ["Si", 0.6427, 0.7955, 0.5953], ["O", 0.9202, 0.9307, 0.6007], ["O", 0.4328, 0.7895, 0.8136], ["Si", 0.5853, 0.2171, 0.7448], ["O", 0.6722, 0.914, 0.6295], ["O", 0.809, 0.9572, 0.724], ["O", 0.0383, 0.1415, 0.459], ["Si", 0.6992, 0.9347, 0.3197], ["O", 0.0096, 0.476, 0.5387], ["O", 0.943, 0.4246, 0.7493], ["Si", 0.3387, 0.6836, 0.4234], ["Si", 0.1777, 0.99, 0.3432], ["O", 0.1624, 0.6643, 0.2146], ["Si", 0.2138, 0.0202, 0.234], ["O", 0.197, 0.1089, 0.3761], ["O", 0.1652, 0.1834, 0.7181], ["La", 0.9028, 0.8294, 0.2641], ["Si", 0.161, 0.2827, 0.4647], ["O", 0.7029, 0.8329, 0.5429], ["Si", 0.3675, 0.8346, 0.6891], ["O", 0.8821, 0.2047, 0.6678], ["Si", 0.9264, 0.2688, 0.6154], ["O", 0.2941, 0.765, 0.8803], ["O", 0.5869, 0.4937, 0.3061], ["Si", 0.3619, 0.6395, 0.6185], ["O", 0.0976, 0.6357, 0.7949], ["O", 0.2311, 0.9004, 0.2205], ["La", 0.4175, 0.3548, 0.8191], ["O", 0.4093, 0.5048, 0.8597], ["O", 0.6186, 0.9676, 0.4294], ["O", 0.1853, 0.4052, 0.7156], ["O", 0.6215, 0.7765, 0.7743], ["O", 0.241, 0.3135, 0.414], ["La", 0.8407, 0.4169, 0.6859], ["O", 0.8384, 0.9382, 0.8177], ["O", 0.7458, 0.0918, 0.5285], ["Si", 0.3122, 0.2363, 0.4014], ["O", 0.5222, 0.4144, 0.217], ["O", 0.4545, 0.9521, 0.3168], ["O", 0.41, 0.4223, 0.7272], ["O", 0.9889, 0.6704, 0.5148], ["O", 0.6347, 0.9396, 0.27], ["Si", 0.6237, 0.1183, 0.8355], ["O", 0.8686, 0.6038, 0.708], ["Si", 0.5984, 0.5459, 0.2503], ["O", 0.6496, 0.2576, 0.8512], ["O", 0.8239, 0.7609, 0.7611], ["Si", 0.9398, 0.5247, 0.5014], ["O", 0.6209, 0.3292, 0.4428], ["O", 0.3485, 0.7918, 0.3876], ["O", 0.3701, 0.5529, 0.6606], ["O", 0.7075, 0.7222, 0.6246], ["Si", 0.7072, 0.3977, 0.8246], ["Si", 0.2572, 0.793, 0.2424], ["O", 0.7861, 0.4508, 0.5065], ["H", 0.2274, 0.2646, 0.2667], ["H", 0.4332, 0.5733, 0.2517], ["H", 0.154, 0.587, 0.2266], ["H", 0.5381, 0.1488, 0.2561], ["H", 0.1857, 0.2725, 0.8923], ["H", 0.2403, 0.7808, 0.9008], ["H", 0.8086, 0.8837, 0.8454], ["H", 0.262, 0.1193, 0.8772]]}, "structure_after_r2scan": {"lattice_angstrom": [[12.271, 0.0, 0.0], [-6.135, 10.627, 0.0], [0.0, 0.0, 27.83]], "sites_fractional": [["Mo", 0.1509, 0.693, 0.0464], ["Te", 0.821, 0.3622, 0.9814], ["Te", 0.823, 0.3635, 0.1089], ["Mo", 0.3252, 0.0389, 0.046], ["Te", 0.9903, 0.6969, 0.9799], ["Te", 0.9888, 0.6966, 0.1114], ["Mo", 0.1522, 0.1949, 0.0447], ["Te", 0.8222, 0.8628, 0.9827], ["Te", 0.8226, 0.8608, 0.11], ["Mo", 0.3253, 0.5333, 0.0456], ["Te", 0.9837, 0.1913, 0.9806], ["Te", 0.9895, 0.1966, 0.1109], ["Mo", 0.4944, 0.8624, 0.0466], ["Te", 0.1561, 0.5296, 0.9813], ["Te", 0.1553, 0.5267, 0.1095], ["Mo", 0.4955, 0.3634, 0.0458], ["Te", 0.1561, 0.0306, 0.9802], ["Te", 0.1556, 0.0315, 0.1093], ["Mo", 0.6524, 0.6924, 0.0458], ["Te", 0.3268, 0.3644, 0.9825], ["Te", 0.3236, 0.3627, 0.1087], ["Mo", 0.8212, 0.0309, 0.0471], ["Te", 0.4905, 0.6973, 0.9801], ["Te", 0.4897, 0.6953, 0.1118], ["Mo", 0.6528, 0.1929, 0.0459], ["Te", 0.3239, 0.8671, 0.9858], ["Te", 0.3232, 0.865, 0.1085], ["Mo", 0.824, 0.5339, 0.0452], ["Te", 0.4919, 0.1983, 0.9797], ["Te", 0.4924, 0.1984, 0.1116], ["Mo", 0.9924, 0.8622, 0.0456], ["Te", 0.6569, 0.5303, 0.9798], ["Te", 0.658, 0.53, 0.1106], ["Mo", 0.9897, 0.3601, 0.0449], ["Te", 0.6561, 0.0286, 0.9811], ["Te", 0.6555, 0.0296, 0.1121], ["La", 0.9379, 0.9922, 0.3921], ["O", 0.5977, 0.8128, 0.3537], ["O", 0.2505, 0.6424, 0.4723], ["O", 0.253, 0.7738, 0.7205], ["Si", 0.6488, 0.2635, 0.3995], ["O", 0.3809, 0.6021, 0.7553], ["O", 0.2276, 0.767, 0.2976], ["O", 0.4666, 0.1977, 0.7478], ["O", 0.1496, 0.3106, 0.8954], ["O", 0.5901, 0.0636, 0.5991], ["Si", 0.3926, 0.8705, 0.8375], ["La", 0.3694, 0.2322, 0.6835], ["La", 0.9736, 0.1945, 0.8412], ["O", 0.2456, 0.559, 0.5839], ["O", 0.2959, 0.1144, 0.5403], ["Si", 0.7835, 0.854, 0.7657], ["O", 0.619, 0.106, 0.7764], ["O", 0.4826, 0.2508, 0.2821], ["O", 0.3547, 0.1878, 0.4511], ["La", 0.8778, 0.0098, 0.5334], ["O", 0.4024, 0.8372, 0.231], ["O", 0.7288, 0.057, 0.3498], ["O", 0.4829, 0.1945, 0.6292], ["Si", 0.8695, 0.788, 0.6253], ["O", 0.9998, 0.5039, 0.4507], ["Si", 0.3997, 0.2824, 0.2434], ["O", 0.9083, 0.6963, 0.5973], ["La", 0.2606, 0.517, 0.8587], ["O", 0.2176, 0.5348, 0.3995], ["O", 0.7226, 0.6431, 0.2398], ["Si", 0.6095, 0.8258, 0.4128], ["O", 0.1195, 0.8804, 0.5616], ["O", 0.6585, 0.3443, 0.352], ["O", 0.2342, 0.0459, 0.2922], ["O", 0.8773, 0.4891, 0.8277], ["O", 0.665, 0.2135, 0.694], ["O", 0.8118, 0.2624, 0.5897], ["O", 0.3515, 0.7498, 0.6404], ["Si", 0.035, 0.7303, 0.5679], ["Si", 0.4674, 0.0596, 0.6228], ["Si", 0.6565, 0.0777, 0.3954], ["O", 0.1158, 0.3758, 0.4724], ["O", 0.3059, 0.3218, 0.2705], ["O", 0.9443, 0.8266, 0.6779], ["Si", 0.3605, 0.2358, 0.5067], ["O", 0.4768, 0.7052, 0.4312], ["Si", 0.492, 0.7445, 0.7646], ["O", 0.5002, 0.6927, 0.5895], ["O", 0.0627, 0.9768, 0.2252], ["O", 0.0708, 0.8039, 0.753], ["Si", 0.5119, 0.9515, 0.2624], ["Si", 0.5395, 0.347, 0.3279], ["O", 0.5451, 0.1143, 0.388], ["Si", 0.6945, 0.1514, 0.5585], ["Si", 0.235, 0.0117, 0.5838], ["O", 0.5586, 0.0878, 0.2393], ["O", 0.9939, 0.1898, 0.588], ["O", 0.7516, 0.8571, 0.4258], ["O", 0.2646, 0.2931, 0.507], ["O", 0.7579, 0.2252, 0.4115], ["O", 0.4473, 0.9799, 0.6745], ["O", 0.7561, 0.102, 0.8518], ["O", 0.2515, 0.9217, 0.3659], ["O", 0.8252, 0.9314, 0.3134], ["O", 0.0223, 0.8944, 0.3403], ["O", 0.3141, 0.2152, 0.8774], ["La", 0.004, 0.0676, 0.668], ["O", 0.4263, 0.299, 0.3667], ["La", 0.6898, 0.0305, 0.6877], ["Si", 0.3192, 0.8507, 0.3419], ["O", 0.5006, 0.0068, 0.8559], ["O", 0.2859, 0.8767, 0.8044], ["Si", 0.933, 0.741, 0.7259], ["O", 0.5103, 0.3364, 0.5187], ["Si", 0.344, 0.4918, 0.7142], ["O", 0.2147, 0.3242, 0.8013], ["O", 0.1992, 0.0697, 0.629], ["O", 0.7067, 0.3546, 0.7652], ["Si", 0.1434, 0.2736, 0.7509], ["O", 0.0255, 0.4187, 0.6255], ["O", 0.6456, 0.4587, 0.8379], ["O", 0.3381, 0.9679, 0.5947], ["Si", 0.1025, 0.5315, 0.5861], ["O", 0.3163, 0.1553, 0.212], ["Si", 0.1768, 0.7703, 0.7695], ["Si", 0.1354, 0.5062, 0.4503], ["O", 0.5005, 0.615, 0.2567], ["Si", 0.6395, 0.3354, 0.5019], ["O", 0.039, 0.4126, 0.8375], ["O", 0.0985, 0.6598, 0.5974], ["O", 0.9944, 0.1923, 0.7598], ["Si", 0.9972, 0.4892, 0.8023], ["O", 0.4924, 0.8282, 0.7183], ["O", 0.6277, 0.2124, 0.5264], ["Si", 0.6528, 0.788, 0.5948], ["O", 0.9293, 0.9265, 0.6019], ["O", 0.4536, 0.7965, 0.8106], ["Si", 0.6038, 0.2134, 0.7455], ["O", 0.687, 0.9147, 0.6245], ["O", 0.8179, 0.9498, 0.7217], ["O", 0.0384, 0.131, 0.4604], ["Si", 0.6925, 0.928, 0.3192], ["O", 0.0165, 0.4729, 0.5382], ["O", 0.9691, 0.4299, 0.7497], ["Si", 0.3316, 0.6712, 0.4215], ["Si", 0.174, 0.9824, 0.3429], ["O", 0.156, 0.6691, 0.2109], ["Si", 0.207, 0.0202, 0.2345], ["O", 0.1927, 0.0972, 0.3784], ["O", 0.1755, 0.1777, 0.7199], ["La", 0.8912, 0.825, 0.2617], ["Si", 0.1605, 0.273, 0.4656], ["O", 0.7139, 0.8177, 0.5422], ["Si", 0.3774, 0.8307, 0.6882], ["O", 0.8913, 0.2004, 0.667], ["Si", 0.9344, 0.2635, 0.6144], ["O", 0.3187, 0.7657, 0.8799], ["O", 0.5828, 0.486, 0.3082], ["Si", 0.3702, 0.6383, 0.6177], ["O", 0.1176, 0.6368, 0.7977], ["O", 0.2312, 0.9051, 0.222], ["La", 0.4337, 0.3602, 0.8194], ["O", 0.4273, 0.5162, 0.8555], ["O", 0.6065, 0.9543, 0.4282], ["O", 0.1926, 0.3975, 0.7152], ["O", 0.6303, 0.7656, 0.7706], ["O", 0.2412, 0.3048, 0.4151], ["La", 0.8559, 0.413, 0.6889], ["O", 0.8376, 0.9339, 0.8165], ["O", 0.7449, 0.0818, 0.5257], ["Si", 0.31, 0.2253, 0.4025], ["O", 0.5043, 0.4151, 0.2195], ["O", 0.4535, 0.9428, 0.3162], ["O", 0.42, 0.42, 0.7247], ["O", 0.994, 0.6657, 0.5148], ["O", 0.6304, 0.9277, 0.2682], ["Si", 0.6411, 0.1178, 0.836], ["O", 0.8837, 0.6019, 0.7084], ["Si", 0.5812, 0.5426, 0.2542], ["O", 0.6665, 0.2579, 0.8499], ["O", 0.8397, 0.7606, 0.7614], ["Si", 0.9415, 0.5184, 0.5021], ["O", 0.6247, 0.3297, 0.4439], ["O", 0.3396, 0.7777, 0.3853], ["O", 0.375, 0.5536, 0.661], ["O", 0.7173, 0.7188, 0.6271], ["Si", 0.7257, 0.3974, 0.8231], ["Si", 0.2549, 0.7931, 0.2397], ["O", 0.7884, 0.4469, 0.5087], ["H", 0.232, 0.2571, 0.2861], ["H", 0.4135, 0.5623, 0.2652], ["H", 0.1737, 0.6022, 0.205], ["H", 0.5378, 0.1452, 0.2554], ["H", 0.205, 0.2741, 0.8925], ["H", 0.2761, 0.7867, 0.9044], ["H", 0.7826, 0.8907, 0.8433], ["H", 0.2869, 0.1282, 0.8835]]}, "definitions": "The barrier for holes is the channel's valence edge less the insulator's, and that for electrons is the insulator's conduction edge less the channel's. By our own rule, the glass's valence edge passes over one filled level for every 20 anions, which in oxides usually puts it 0.2 to 0.7 eV under the highest, and with nitrogen can put it further. Its conduction edge passes over up to as many empty levels that are spread over fewer than ten atoms.", "run_times": ["r²SCAN and HSE06 on the channel in our DFT code, 2 runs (3 to 12 atoms): 17 to 235 s each on 16 vCPUs (AMD EPYC, Intel Xeon).", "melt, quench and vibrations of the glass with PET-MAD, 6 runs (116 atoms): 2,178 to 2,872 s each on 4 vCPUs (AMD EPYC).", "r²SCAN relaxation of the glass in our DFT code, 6 runs (116 atoms): 149 to 492 s each on 16 vCPUs (AMD EPYC).", "levels of the glass in our DFT code, once with HSE06 and twice with dielectric-dependent PBE0, 6 runs (116 atoms): 288 to 485 s each on 16 vCPUs (AMD EPYC, Intel Xeon).", "melt and quench of the film with PET-MAD, 16 runs (157 atoms): 2,256 to 3,420 s each on 4 vCPUs (AMD EPYC).", "relaxation of the sheet on the film with PET-MAD and D3, 16 runs (193 atoms): 603 to 2,028 s each on 4 vCPUs (AMD EPYC).", "r²SCAN+rVV10 relaxation of the stack in our DFT code, 16 runs (193 atoms): 109 to 345 s each on 16 vCPUs (AMD EPYC, Intel Xeon)."]}